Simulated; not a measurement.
{"formula": "SrInSnBi", "space_group": "Pmmm", "property": "optical response and colour of a metal", "method": {"name": "r²SCAN+rVV10", "program": "dft", "known_error": "In our tests on 21 metals, its reflectance near 633 nm missed the measured one by 4 percentage points in the median, but by 19 to 28 in copper, TiN and AuAl₂, and in an earlier test by 38 in VN."}, "notes": ["The spectrum is that of independent particles, without local fields or spin–orbit coupling. The free electrons' damping isn't calculated, but taken as 0.1 eV. The transitions between bands are smeared by 0.1 eV, and their lifetimes, which would smooth peaks and dips, are left out.", "A reflectance is a flat surface's at normal incidence, and the colour is that of its mirror reflection in daylight. They and ε are means over polarisations. The film is free-standing and has that mean ε, and the sunlight is AM1.5G. The sphere is far smaller than the wavelength, and a value for a range is a mean over photon energy.", "The lowest plasmon is taken as the first energy at which ε₁ rises through zero with an ε₂ under 2, or under 5 if that zero is sharp. The strongest peak of energy loss can lie far higher. Over 8 eV ε₁ often grazes zero, so the plasmon can be many eV wide, and another zero could have counted. Its energy hasn't been tested against measurement."], "structure": {"cell": {"a": 4.821, "b": 4.889, "c": 4.976}, "sites": [["Sr", "1a", 0, 0, 0], ["In", "1d", 0.5, 0, 0.5], ["Sn", "1g", 0, 0.5, 0.5], ["Bi", "1f", 0.5, 0.5, 0]], "relaxed_in": "r²SCAN+rVV10", "starting_structure": "a calculated one from the Alexandria database"}, "values": {"unscreened_plasma_energy_of_free_electrons_eV": 6.42, "least_unscreened_plasma_energy_over_polarisations_eV": 5.22, "polarisation_of_plasmon_and_onset": "along c", "lowest_plasmon_eV": 11.67, "interband_onset_eV": null, "reflectance_percent": {"450 nm": 74, "550 nm": 75, "633 nm": 76, "650 nm": 76}, "permittivity_at_633_nm": {"ε1": -20, "ε2": 21}, "interband_ε2": {"0.5 eV": 84, "0.75 eV": 55, "1 eV": 48, "1.25 eV": 34, "1.5 eV": 27, "2 eV": 19, "3 eV": 6.9, "5 eV": 4.9}, "plasmonic_quality_−ε1/ε2_at_633_nm": 0.97, "colour_CIELAB": {"L*": 90, "a*": 0, "b*": 1, "C*": 1}, "sunlight_absorbed_by_an_opaque_piece_percent": 23, "daylight_through_a_10_nm_film_percent": 21, "width_of_hyperbolic_range_eV": 0.0, "absorption_of_a_small_sphere_in_water_um2_per_um3": {"400 to 700 nm": 13, "700 to 1350 nm": 2.8}, "mean_interband_ε2_from_800_to_2500_nm": 47}, "ground_state": {"method": "r²SCAN+rVV10", "program": "dft", "energy_above_hull_meV_per_atom": 79, "magnetic_order": "none"}, "notes_on_the_results": {"notes": ["The free electrons' plasma energy is 6.42 eV (6.8 along a, 5.2 along b and 7.1 along c). The plasmon is given for light polarised along c, where the crystal conducts best. With the transitions between bands, the lowest plasmon lies at 11.67 eV, where that polarisation's ε₁ rises through zero and ε₂, with the free electrons' part, is 0.39.", "For light polarised along c, the ε₂ of the transitions between bands is already over 1 at 0.3 eV, the lowest energy that is looked at, so no onset is given. A clear window, in which it stays under 1 just above the plasmon, is looked for only where the plasmon lies under 5 eV.", "At 633 nm, depending on the polarisation, it reflects 77% along a, 71% along b and 80% along c, a contrast of 9 points.", "The absorption of a small sphere of it in water has no strong, clear peak between 0.5 and 5 eV, but rises to 104 μm² per μm³ by 5 eV. The sphere's plasmon needs ε₁ near −3.5 and a small ε₂."]}, "run_times": {"this_property": ["r²SCAN+rVV10 single point with independent-particle optics (4 atoms, 500 k-points, 66 bands, k·p interpolation between the k-points): 46 s on 4 vCPUs (AMD EPYC)."]}}